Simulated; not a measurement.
{"formula": "BaFe2Se4", "space_group": "I4/m", "property": "band gap", "method": {"name": "HSE06, without phonons or spin–orbit coupling", "program": "dft", "known_error": "In our tests on 44 magnetic insulators of 3d metals, HSE06 missed the measured gap, mostly an edge of absorption, by 0.7 eV on average, and was usually too wide."}, "notes": ["HSE06 can open a false gap in a magnetic chalcogenide, pnictide or intermetallic compound of V, Cr, Fe, Co or Ni that is really a metal, or make a real gap far too wide: in one of our tests three times the measured one.", "Coordinates of k are in the reciprocal axes of the conventional cell.", "The remaining notes are on the crystal's structure and ground state.", "A real form can lie above another if it is made at high pressure or temperature. DFT can also misrank two forms, as r²SCAN puts rutile above anatase, and hcp Co above bcc.", "r²SCAN can choose the wrong magnetic order, or give one to a crystal that really has none."], "structure": {"cell": {"a": 8.093, "c": 5.578}, "sites": [["Ba", "2a", 0, 0, 0], ["Fe", "4d", 0, 0.5, 0.25], ["Se", "8h", 0.1985, 0.3759, 0]], "relaxed_in": "r²SCAN", "starting_structure": "a calculated one from the Materials Project"}, "values": {"band_gap_eV": 1.88, "gap_type": "indirect", "valence_top_at": "zone-boundary point k = (0.5, 0, 0.5)", "conduction_bottom_at": "zone-boundary point k = (1, 0, 0)", "least_direct_gap_eV": 2.26, "least_direct_gap_at": "zone-boundary point k = (0.5, 0, 0.5)"}, "ground_state": {"method": "r²SCAN", "program": "dft", "energy_above_hull_meV_per_atom": 14, "band_gap_eV": 1.1, "magnetic_order": "antiferromagnetic"}, "notes_on_the_results": {"notes": ["The remaining notes are on the crystal's structure and ground state.", "The crystal lies 14 meV per atom above another structure of this formula, one from our own calculations in space group Cccm."]}, "run_times": {"this_property": ["HSE06 single point with band energies (7 atoms, 45 k-points, bands at 5 k-points, spin-polarised): 2.1 min on 16 vCPUs (AMD EPYC)."]}}